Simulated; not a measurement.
{"formula": "Cs2PdC2", "space_group": "P-3m1", "property": "refractive index and optical absorption", "method": {"name": "r²SCAN by independent particles, moved to HSE06's gap, without excitons, local fields, phonons or spin–orbit coupling", "program": "dft", "known_error": "In our tests on 54 crystals with direct gaps over 1.2 eV, it missed the refractive index measured below the gap by 3% on average, while Abbe numbers were about a quarter too high, and absorption near the edge was often only half the measured."}, "notes": ["The onsets share the error of HSE06's gap. In our tests on nine compounds of Pd, Pt or Ir without moments, none an oxide, fluoride or chloride, HSE06 missed the measured gap by 0.3 eV on average, either way.", "The remaining notes are on the crystal's structure and ground state.", "In an intermetallic compound, boride, carbide or silicide of a transition metal, the gap in r²SCAN can be too wide as well as too narrow."], "caution": "Some of these results are doubtful; see the notes after them.", "structure": {"cell": {"a": 5.678, "c": 5.279}, "sites": [["Cs", "2d", "1/3", "2/3", 0.2758], ["Pd", "1a", 0, 0, 0], ["C", "2c", 0, 0, 0.3804]], "relaxed_in": "r²SCAN", "starting_structure": "a measured one from the Crystallography Open Database"}, "values": {"refractive_index_at_long_wavelengths": 2.19, "electronic_permittivity": 4.79, "refractive_index_at_589_nm": 2.51, "refractive_index_at_589_nm_by_polarisation": {"across c": 2.12, "along c": 3.14}, "birefringence_at_long_wavelengths": 0.551, "birefringence_at_589_nm": 1.013, "abbe_number": null, "onset_of_direct_absorption_at_1_per_μm_eV": 2.6, "onset_above_band_gap_eV": 0.02, "onset_of_direct_absorption_at_10_per_μm_eV": 2.64, "direct_absorption_at_589_nm_per_μm": 0, "efficiency_of_an_ideal_solar_cell_0.5_μm_thick_by_direct_absorption_percent": 10.5}, "ground_state": {"method": "r²SCAN", "program": "dft", "energy_above_hull_meV_per_atom": 0, "magnetic_order": "none"}, "notes_on_the_results": {"notes": ["Every transition is moved up by 0.66 eV, which makes the least direct gap 2.60 eV, as in HSE06. That is also its band gap, to within 0.02 eV.", "The transition across r²SCAN's least direct gap, at L, is allowed: its Kane energy 2|p|²/m is 2.20 eV, as a mean over polarisations (0.00 across c and 6.6 along c).", "The polarisations' onsets lie close together: their spread, from where one reaches 1 per μm to where all do, is 0.08 eV.", "Up to 10 eV, the mean ε₂, smoothed, has 5 peaks, of which the lowest in energy and the most prominent are 6.9 at 2.8 eV, 5.8 at 3.7 eV, 2.6 at 4.9 eV and 2.8 at 8.5 eV.", "The mean index rises by 0.6700 from 656 to 486 nm, for an Abbe number of 2.3, which doesn't count, since the crystal absorbs at or near those wavelengths.", "Sunlight (AM1.5G) offers 5.2 mA/cm² above the band gap of 2.59 eV, of which a film 500 nm thick on a mirror, with no reflection at its front, absorbs 5.0. With only the radiative loss of a perfect absorber with that gap, a film's efficiency would be 10.5%.", "Spin–orbit coupling, which is left out, narrows the band gap by 0.10 eV, and may move the onsets by as much."]}, "run_times": {"this_property": ["HSE06 single point with band energies (5 atoms, 80 k-points, bands at 10 k-points): 9 s on 16 vCPUs (AMD EPYC).", "r²SCAN single point with independent-particle optics, 2 runs (5 atoms, 150 k-points): 7 s (1 k-point for the optics, 16 empty bands) and 2.0 min (32 empty bands) on 4 vCPUs (AMD EPYC).", "Together these used 11 vCPU-minutes."]}}